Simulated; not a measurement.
{"material": "amorphous C₆₀B₄₀ at 2.356 g/cm³", "nominal_atomic_percent": {"B": 40.0, "C": 60.0}, "how_its_cells_were_made": "Learned potentials (NEPs) cooled 6 melts of about 100 atoms (starting temperature 3600 to 3900 K) at 8 to 34 K/ps, at the stated density. Of several coolings of each, the amorphous one of lowest energy was annealed by the learned potential PET-MAD. The amorphous ones were 6 from NEP89. VASP, in r²SCAN+rVV10 without spin, then relaxed each glass's atoms at 0 K. Springs hindered gas molecules from forming while it was hot. The density is an input. So fast a quench leaves far more dangling bonds than a real film has, and the composition may really crystallise or unmix.", "cell": "Number 4 of 6. One cell's values scatter about the glass's.", "atoms_in_the_cell": {"B": 40, "C": 60}, "structure": {"method": "A learned potential's quench, last relaxed in r²SCAN+rVV10 by our DFT code.", "cubic_cell_side_angstrom": 9.332, "positions_angstrom": {"B": [[0.99, 7.22, 1.29], [1.82, 5.49, 1.5], [7.79, 0.56, 0.21], [6.25, 4.77, 5.56], [4.02, 6.05, 8.92], [0.18, 7.83, 8.04], [1.63, 4.04, 8.71], [1.71, 2.17, 9.03], [2.74, 8.02, 1.01], [7.9, 6.6, 5.42], [6.15, 4.25, 2.8], [4.12, 3.59, 0.36], [3.12, 1.53, 8.3], [0.93, 0.45, 1.26], [7.73, 3.25, 3.96], [5.49, 0.8, 8.55], [7.57, 0.19, 7.43], [5.77, 8.33, 2.56], [7.14, 2.77, 8.65], [5.18, 2.86, 2.8], [2.78, 1.93, 2.16], [0.92, 3.31, 3.27], [1.63, 9.28, 3.36], [2.39, 2.96, 6.09], [0.95, 4.97, 6.1], [5.57, 2.65, 5.38], [6.5, 1.58, 3.25], [8.35, 6.61, 0.15], [0.14, 0.45, 8.1], [0.62, 8.79, 5.86], [7.91, 2.49, 6.17], [0.05, 5.58, 1.27], [8.33, 1.81, 3.07], [4.04, 0.76, 4.18], [7.06, 5.56, 7.71], [9.06, 4.91, 8.9], [3.45, 8.28, 6.21], [3.59, 5.13, 5.8], [2.15, 6.11, 7.68], [4.74, 1.54, 1.04]], "C": [[4.27, 8.8, 5.06], [4.67, 7.5, 8.64], [6.12, 7.71, 8.83], [9.21, 9.29, 0.26], [0.89, 4.28, 0.79], [6.66, 6.13, 6.32], [1.46, 1.89, 1.24], [3.9, 6.69, 1.78], [4.85, 4.99, 4.91], [1.12, 2.13, 6.37], [4.06, 2.78, 1.69], [0.55, 3.1, 1.69], [9.27, 7.76, 0.28], [9.21, 5.72, 5.16], [8.33, 2.78, 1.77], [3.02, 3.12, 8.61], [0.95, 4.98, 7.7], [4.13, 0.65, 9.19], [6.9, 6.55, 9.04], [9.24, 2.61, 4.16], [2.29, 4.36, 5.3], [5.9, 2.04, 7.75], [6.23, 7.78, 3.93], [5.55, 7.1, 6.21], [9.1, 5.52, 3.85], [9.31, 2.26, 5.57], [3.53, 2.64, 7.15], [5.35, 7.86, 5.04], [2.76, 1.01, 3.4], [7.93, 0.33, 2.94], [7.56, 7.72, 4.36], [1.07, 1.62, 7.76], [2.02, 4.26, 3.84], [4.01, 8.53, 0.27], [6.34, 5.11, 9.18], [3.59, 5.92, 7.16], [8.48, 8.66, 3.82], [4.94, 2.56, 6.83], [7.66, 4.1, 2.53], [7.29, 1.67, 7.24], [4.35, 7.27, 7.1], [4.6, 7.9, 1.64], [2.83, 6.43, 0.73], [5.02, 5.12, 3.54], [4.99, 4.82, 9.29], [8.64, 5.23, 2.62], [1.6, 8.49, 1.99], [8.84, 8.77, 7.01], [6.24, 1.44, 1.6], [6.61, 9.08, 8.68], [6.69, 0.17, 2.24], [7.42, 2.04, 0.73], [1.96, 8.32, 6.5], [6.98, 3.44, 5.35], [3.86, 5.69, 2.82], [0.44, 8.88, 4.32], [1.56, 7.5, 7.54], [5.21, 1.83, 4.12], [2.57, 5.14, 2.88], [7.52, 4.31, 8.59]]}}, "density": {"method": "It's an input.", "g_per_cm3": 2.36}, "pressure": {"method": "The static pressure at that density, in r²SCAN+rVV10 by our DFT code.", "known_error": "It was within 1.5 GPa of VASP's in 19 films. It depends on the quench, and isn't a prediction of a deposited film's stress.", "gpa": 0.1}, "thermal_conductivity": {"method": "Calculated by the harmonic theory of Allen and Feldman, in r²SCAN+rVV10 without spin, by our plane-wave PAW DFT code. That relaxed the cell's atoms again at its volume, to 0.003 eV/Å, and found its force constants by perturbation theory, at 500 eV and the k-point (¼, ¼, ¼). They were interpolated to 4×4×4 wavevectors. The long-ranged forces of the Born charges are left out in this cell, and the levels there are smeared by 0.05 eV. A mode's diffusivity sums its couplings to the others by the heat flux, and we gave that sum's delta function a Gaussian's standard deviation of 2.4 meV, which is four spacings of the lower half of the modes. The modes have Bose–Einstein statistics, and the structure is frozen at every temperature. Anharmonicity, the long free paths of sound waves, any electrons' heat and a film's interfaces are left out.", "known_error": "It failed its check, and can read far too low. For 17 films of silicon nitride, silicon and carbon at room temperature, it gave a median 0.7 of the measured value, and 0.4 to 1.0 for eight in ten. It told them apart no better than one constant does. Hydrogenated silicon came out at a third of the measured value, and a bulk diamond-like carbon at under a tenth. Three carbon films read 0.8 to 1.5 at room temperature, and 0.4 to 0.9 at 100 K.", "cautions": ["Some of these results are doubtful; see the notes after them."], "at_300_k_w_per_m_k": 1.77, "along_x_y_and_z_at_300_k_w_per_m_k": [2.06, 1.56, 1.69], "by_temperature_w_per_m_k": {"100 K": 0.445, "150 K": 0.823, "200 K": 1.19, "250 K": 1.51, "300 K": 1.77, "400 K": 2.15, "500 K": 2.39, "600 K": 2.54}, "notes_on_the_results": {"cautions": ["In this cell, halving or doubling the Gaussian changes the value at 100 K by 22%.", "Its response to a field was very uneven, or off by over 10% by the program's estimate, so it was run again without the field."]}}, "run_times": ["r²SCAN+rVV10 relaxation, perturbation theory with a field and Allen–Feldman sums in our DFT code (100 atoms): 423 s on 16 vCPUs (AMD EPYC).", "r²SCAN+rVV10 relaxation, perturbation theory and Allen–Feldman sums in our DFT code (100 atoms): 264 s on 16 vCPUs (AMD EPYC)."]}